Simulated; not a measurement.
{"series": "Responses to fields and strains: AlN with 4 Y on cation sites, in a cell of 48 formula units, stress-free", "what_changes": "the dopants' arrangement", "about": "These values are gathered from the members' own records, and the series may have further members that aren't given here. A pair of members is compared in the methods that have both. The methods disagree on it if two put it in opposite orders, each by more than any stated margin, and it's otherwise too close to tell if one is within that margin. Signs are counted likewise. A percentage is null where the mean size is within the margin. Agreement between methods doesn't show that they're right.", "quantities": [{"quantity": "the wurtzite phase's static permittivity along c", "methods_and_checks": ["DFT, for one domain at 0 K, from structures that the learned potential PET-MAD proposed. Each functional has its own relaxations. Against measurements, the static permittivity of stress-free cells in r²SCAN+rVV10 had errors of −35 to +15% (9 values) in AlN and its alloys."], "members": [{"member": "in quasi-random arrangement 1", "r²SCAN+rVV10": 10.26, "r²SCAN": 10.29, "PBEsol": 10.96, "LDA": 10.69, "HSE06": 10.24}, {"member": "in quasi-random arrangement 2", "r²SCAN+rVV10": 10.15, "r²SCAN": 10.17, "PBEsol": 10.85, "LDA": 10.57, "HSE06": 10.13}, {"member": "in quasi-random arrangement 3", "r²SCAN+rVV10": 10.14, "r²SCAN": 10.17, "PBEsol": 10.84, "LDA": 10.57, "HSE06": 10.12}, {"member": "in quasi-random arrangement 4", "r²SCAN+rVV10": 10.15, "r²SCAN": 10.18, "PBEsol": 10.85, "LDA": 10.58, "HSE06": 10.13}, {"member": "filling adjacent basal planes in turn", "r²SCAN+rVV10": 9.79, "r²SCAN": 9.81, "PBEsol": 10.47, "LDA": 10.21, "HSE06": 9.75}, {"member": "confined to every second basal plane", "r²SCAN+rVV10": 9.92, "r²SCAN": 9.95, "PBEsol": 10.63, "LDA": 10.36, "HSE06": 9.91}, {"member": "filling whole columns along c", "r²SCAN+rVV10": 9.88, "r²SCAN": 9.92, "PBEsol": 10.6, "LDA": 10.32, "HSE06": 9.89}], "agreement": {"margin": 0.05, "all methods": {"on_each_member's_sign": {"agree": 7, "disagree": 0}, "on_each_pair's_order": {"agree": 17, "disagree": 0, "too_close_to_tell": 4}}, "r²SCAN against r²SCAN+rVV10": {"on_each_member's_sign": {"agree": 7, "disagree": 0}, "on_each_pair's_order": {"agree": 17, "disagree": 0, "too_close_to_tell": 4}, "mean_difference": 0.0286, "mean_absolute_difference_as_percent_of_the_mean_size": 0.3, "mean_absolute_difference_in_changes_between_members_as_percent_of_their_mean_size": 3.7}, "PBEsol against r²SCAN+rVV10": {"on_each_member's_sign": {"agree": 7, "disagree": 0}, "on_each_pair's_order": {"agree": 17, "disagree": 0, "too_close_to_tell": 4}, "mean_difference": 0.701, "mean_absolute_difference_as_percent_of_the_mean_size": 7.0, "mean_absolute_difference_in_changes_between_members_as_percent_of_their_mean_size": 6.4}, "LDA against r²SCAN+rVV10": {"on_each_member's_sign": {"agree": 7, "disagree": 0}, "on_each_pair's_order": {"agree": 17, "disagree": 0, "too_close_to_tell": 4}, "mean_difference": 0.43, "mean_absolute_difference_as_percent_of_the_mean_size": 4.3, "mean_absolute_difference_in_changes_between_members_as_percent_of_their_mean_size": 4.6}, "HSE06 against r²SCAN+rVV10": {"on_each_member's_sign": {"agree": 7, "disagree": 0}, "on_each_pair's_order": {"agree": 17, "disagree": 0, "too_close_to_tell": 4}, "mean_difference": -0.0171, "mean_absolute_difference_as_percent_of_the_mean_size": 0.2, "mean_absolute_difference_in_changes_between_members_as_percent_of_their_mean_size": 7.8}}}, {"quantity": "the wurtzite phase's e33, in C/m²", "methods_and_checks": ["DFT, for one domain at 0 K, from structures that the learned potential PET-MAD proposed. Each functional has its own relaxations. Against measurements, the constants e of stress-free cells in r²SCAN+rVV10 had errors of −13 to +24% (14 values) in AlN and its alloys."], "members": [{"member": "in quasi-random arrangement 1", "r²SCAN+rVV10": 1.71, "r²SCAN": 1.66, "PBEsol": 1.8, "LDA": 1.87, "HSE06": 1.74}, {"member": "in quasi-random arrangement 2", "r²SCAN+rVV10": 1.69, "r²SCAN": 1.64, "PBEsol": 1.78, "LDA": 1.85, "HSE06": 1.72}, {"member": "in quasi-random arrangement 3", "r²SCAN+rVV10": 1.68, "r²SCAN": 1.63, "PBEsol": 1.76, "LDA": 1.83, "HSE06": 1.71}, {"member": "in quasi-random arrangement 4", "r²SCAN+rVV10": 1.68, "r²SCAN": 1.63, "PBEsol": 1.77, "LDA": 1.83, "HSE06": 1.71}, {"member": "filling adjacent basal planes in turn", "r²SCAN+rVV10": 1.55, "r²SCAN": 1.5, "PBEsol": 1.63, "LDA": 1.7, "HSE06": 1.57}, {"member": "confined to every second basal plane", "r²SCAN+rVV10": 1.59, "r²SCAN": 1.55, "PBEsol": 1.69, "LDA": 1.75, "HSE06": 1.63}, {"member": "filling whole columns along c", "r²SCAN+rVV10": 1.53, "r²SCAN": 1.48, "PBEsol": 1.64, "LDA": 1.69, "HSE06": 1.57}], "agreement": {"margin": 0.015, "all methods": {"on_each_member's_sign": {"agree": 7, "disagree": 0}, "on_each_pair's_order": {"agree": 17, "disagree": 0, "too_close_to_tell": 4}}, "r²SCAN against r²SCAN+rVV10": {"on_each_member's_sign": {"agree": 7, "disagree": 0}, "on_each_pair's_order": {"agree": 18, "disagree": 0, "too_close_to_tell": 3}, "mean_difference": -0.0486, "mean_absolute_difference_as_percent_of_the_mean_size": 3.0, "mean_absolute_difference_in_changes_between_members_as_percent_of_their_mean_size": 3.3}, "PBEsol against r²SCAN+rVV10": {"on_each_member's_sign": {"agree": 7, "disagree": 0}, "on_each_pair's_order": {"agree": 17, "disagree": 0, "too_close_to_tell": 4}, "mean_difference": 0.0914, "mean_absolute_difference_as_percent_of_the_mean_size": 5.6, "mean_absolute_difference_in_changes_between_members_as_percent_of_their_mean_size": 14.3}, "LDA against r²SCAN+rVV10": {"on_each_member's_sign": {"agree": 7, "disagree": 0}, "on_each_pair's_order": {"agree": 17, "disagree": 0, "too_close_to_tell": 4}, "mean_difference": 0.156, "mean_absolute_difference_as_percent_of_the_mean_size": 9.5, "mean_absolute_difference_in_changes_between_members_as_percent_of_their_mean_size": 6.6}, "HSE06 against r²SCAN+rVV10": {"on_each_member's_sign": {"agree": 7, "disagree": 0}, "on_each_pair's_order": {"agree": 17, "disagree": 0, "too_close_to_tell": 4}, "mean_difference": 0.0314, "mean_absolute_difference_as_percent_of_the_mean_size": 1.9, "mean_absolute_difference_in_changes_between_members_as_percent_of_their_mean_size": 8.8}}}, {"quantity": "the wurtzite phase's d33 with its plane clamped, in pm/V", "methods_and_checks": ["DFT, for one domain at 0 K, from structures that the learned potential PET-MAD proposed. Each functional has its own relaxations. Against measurements, the constants d of stress-free cells in r²SCAN+rVV10 had errors of −22 to +28% (9 values) in AlN and its alloys."], "members": [{"member": "in quasi-random arrangement 1", "r²SCAN+rVV10": 5.2, "r²SCAN": 5.05, "PBEsol": 5.99, "LDA": 5.94, "HSE06": 5.35}, {"member": "in quasi-random arrangement 2", "r²SCAN+rVV10": 5.18, "r²SCAN": 5.03, "PBEsol": 5.92, "LDA": 5.88, "HSE06": 5.33}, {"member": "in quasi-random arrangement 3", "r²SCAN+rVV10": 5.11, "r²SCAN": 4.96, "PBEsol": 5.84, "LDA": 5.8, "HSE06": 5.26}, {"member": "in quasi-random arrangement 4", "r²SCAN+rVV10": 5.1, "r²SCAN": 4.96, "PBEsol": 5.85, "LDA": 5.8, "HSE06": 5.25}, {"member": "filling adjacent basal planes in turn", "r²SCAN+rVV10": 4.67, "r²SCAN": 4.53, "PBEsol": 5.33, "LDA": 5.3, "HSE06": 4.78}, {"member": "confined to every second basal plane", "r²SCAN+rVV10": 4.67, "r²SCAN": 4.54, "PBEsol": 5.41, "LDA": 5.36, "HSE06": 4.83}, {"member": "filling whole columns along c", "r²SCAN+rVV10": 4.29, "r²SCAN": 4.18, "PBEsol": 5.03, "LDA": 4.96, "HSE06": 4.46}], "agreement": {"margin": 0.05, "all methods": {"on_each_member's_sign": {"agree": 7, "disagree": 0}, "on_each_pair's_order": {"agree": 18, "disagree": 0, "too_close_to_tell": 3}}, "r²SCAN against r²SCAN+rVV10": {"on_each_member's_sign": {"agree": 7, "disagree": 0}, "on_each_pair's_order": {"agree": 18, "disagree": 0, "too_close_to_tell": 3}, "mean_difference": -0.139, "mean_absolute_difference_as_percent_of_the_mean_size": 2.8, "mean_absolute_difference_in_changes_between_members_as_percent_of_their_mean_size": 4.1}, "PBEsol against r²SCAN+rVV10": {"on_each_member's_sign": {"agree": 7, "disagree": 0}, "on_each_pair's_order": {"agree": 18, "disagree": 0, "too_close_to_tell": 3}, "mean_difference": 0.736, "mean_absolute_difference_as_percent_of_the_mean_size": 15.0, "mean_absolute_difference_in_changes_between_members_as_percent_of_their_mean_size": 10.3}, "LDA against r²SCAN+rVV10": {"on_each_member's_sign": {"agree": 7, "disagree": 0}, "on_each_pair's_order": {"agree": 18, "disagree": 0, "too_close_to_tell": 3}, "mean_difference": 0.689, "mean_absolute_difference_as_percent_of_the_mean_size": 14.1, "mean_absolute_difference_in_changes_between_members_as_percent_of_their_mean_size": 9.5}, "HSE06 against r²SCAN+rVV10": {"on_each_member's_sign": {"agree": 7, "disagree": 0}, "on_each_pair's_order": {"agree": 18, "disagree": 0, "too_close_to_tell": 3}, "mean_difference": 0.149, "mean_absolute_difference_as_percent_of_the_mean_size": 3.0, "mean_absolute_difference_in_changes_between_members_as_percent_of_their_mean_size": 4.8}}}, {"quantity": "the wurtzite phase's thickness coupling kt², in %", "methods_and_checks": ["DFT, for one domain at 0 K, from structures that the learned potential PET-MAD proposed. Each functional has its own relaxations. Against measurements, the coupling of stress-free cells in r²SCAN+rVV10 had errors of −4 to +94% (7 values) in AlN and its alloys."], "members": [{"member": "in quasi-random arrangement 1", "r²SCAN+rVV10": 8.9, "r²SCAN": 8.4, "PBEsol": 10.0, "LDA": 10.5, "HSE06": 9.3}, {"member": "in quasi-random arrangement 2", "r²SCAN+rVV10": 8.9, "r²SCAN": 8.4, "PBEsol": 9.9, "LDA": 10.4, "HSE06": 9.3}, {"member": "in quasi-random arrangement 3", "r²SCAN+rVV10": 8.7, "r²SCAN": 8.2, "PBEsol": 9.7, "LDA": 10.2, "HSE06": 9.1}, {"member": "in quasi-random arrangement 4", "r²SCAN+rVV10": 8.7, "r²SCAN": 8.2, "PBEsol": 9.7, "LDA": 10.2, "HSE06": 9.1}, {"member": "filling adjacent basal planes in turn", "r²SCAN+rVV10": 7.7, "r²SCAN": 7.3, "PBEsol": 8.6, "LDA": 9.0, "HSE06": 8.0}, {"member": "confined to every second basal plane", "r²SCAN+rVV10": 7.8, "r²SCAN": 7.4, "PBEsol": 8.9, "LDA": 9.3, "HSE06": 8.2}, {"member": "filling whole columns along c", "r²SCAN+rVV10": 7.0, "r²SCAN": 6.6, "PBEsol": 8.1, "LDA": 8.4, "HSE06": 7.4}], "agreement": {"margin": 0.15, "all methods": {"on_each_member's_sign": {"agree": 7, "disagree": 0}, "on_each_pair's_order": {"agree": 18, "disagree": 0, "too_close_to_tell": 3}}, "r²SCAN against r²SCAN+rVV10": {"on_each_member's_sign": {"agree": 7, "disagree": 0}, "on_each_pair's_order": {"agree": 18, "disagree": 0, "too_close_to_tell": 3}, "mean_difference": -0.457, "mean_absolute_difference_as_percent_of_the_mean_size": 5.5, "mean_absolute_difference_in_changes_between_members_as_percent_of_their_mean_size": 6.7}, "PBEsol against r²SCAN+rVV10": {"on_each_member's_sign": {"agree": 7, "disagree": 0}, "on_each_pair's_order": {"agree": 18, "disagree": 0, "too_close_to_tell": 3}, "mean_difference": 1.03, "mean_absolute_difference_as_percent_of_the_mean_size": 12.5, "mean_absolute_difference_in_changes_between_members_as_percent_of_their_mean_size": 10.0}, "LDA against r²SCAN+rVV10": {"on_each_member's_sign": {"agree": 7, "disagree": 0}, "on_each_pair's_order": {"agree": 18, "disagree": 0, "too_close_to_tell": 3}, "mean_difference": 1.47, "mean_absolute_difference_as_percent_of_the_mean_size": 17.9, "mean_absolute_difference_in_changes_between_members_as_percent_of_their_mean_size": 12.2}, "HSE06 against r²SCAN+rVV10": {"on_each_member's_sign": {"agree": 7, "disagree": 0}, "on_each_pair's_order": {"agree": 18, "disagree": 0, "too_close_to_tell": 3}, "mean_difference": 0.386, "mean_absolute_difference_as_percent_of_the_mean_size": 4.7, "mean_absolute_difference_in_changes_between_members_as_percent_of_their_mean_size": 3.3}}}, {"quantity": "the wurtzite phase's C33, in GPa", "methods_and_checks": ["DFT, for one domain at 0 K, from structures that the learned potential PET-MAD proposed. Each functional has its own relaxations. Against measurements, the stiffness of stress-free cells in r²SCAN+rVV10 had errors of −16 to +14% (19 values) in AlN and its alloys."], "members": [{"member": "in quasi-random arrangement 1", "r²SCAN+rVV10": 329.0, "r²SCAN": 328.0, "PBEsol": 301.0, "LDA": 315.0, "HSE06": 325.0}, {"member": "in quasi-random arrangement 2", "r²SCAN+rVV10": 327.0, "r²SCAN": 327.0, "PBEsol": 300.0, "LDA": 314.0, "HSE06": 323.0}, {"member": "in quasi-random arrangement 3", "r²SCAN+rVV10": 328.0, "r²SCAN": 328.0, "PBEsol": 301.0, "LDA": 315.0, "HSE06": 324.0}, {"member": "in quasi-random arrangement 4", "r²SCAN+rVV10": 329.0, "r²SCAN": 329.0, "PBEsol": 302.0, "LDA": 316.0, "HSE06": 326.0}, {"member": "filling adjacent basal planes in turn", "r²SCAN+rVV10": 332.0, "r²SCAN": 332.0, "PBEsol": 306.0, "LDA": 320.0, "HSE06": 329.0}, {"member": "confined to every second basal plane", "r²SCAN+rVV10": 342.0, "r²SCAN": 341.0, "PBEsol": 313.0, "LDA": 327.0, "HSE06": 337.0}, {"member": "filling whole columns along c", "r²SCAN+rVV10": 356.0, "r²SCAN": 355.0, "PBEsol": 325.0, "LDA": 341.0, "HSE06": 351.0}], "agreement": {"margin": 1.5, "all methods": {"on_each_member's_sign": {"agree": 7, "disagree": 0}, "on_each_pair's_order": {"agree": 16, "disagree": 0, "too_close_to_tell": 5}}, "r²SCAN against r²SCAN+rVV10": {"on_each_member's_sign": {"agree": 7, "disagree": 0}, "on_each_pair's_order": {"agree": 16, "disagree": 0, "too_close_to_tell": 5}, "mean_difference": -0.429, "mean_absolute_difference_as_percent_of_the_mean_size": 0.1, "mean_absolute_difference_in_changes_between_members_as_percent_of_their_mean_size": 5.1}, "PBEsol against r²SCAN+rVV10": {"on_each_member's_sign": {"agree": 7, "disagree": 0}, "on_each_pair's_order": {"agree": 16, "disagree": 0, "too_close_to_tell": 5}, "mean_difference": -27.9, "mean_absolute_difference_as_percent_of_the_mean_size": 8.3, "mean_absolute_difference_in_changes_between_members_as_percent_of_their_mean_size": 16.9}, "LDA against r²SCAN+rVV10": {"on_each_member's_sign": {"agree": 7, "disagree": 0}, "on_each_pair's_order": {"agree": 16, "disagree": 0, "too_close_to_tell": 5}, "mean_difference": -13.6, "mean_absolute_difference_as_percent_of_the_mean_size": 4.1, "mean_absolute_difference_in_changes_between_members_as_percent_of_their_mean_size": 11.9}, "HSE06 against r²SCAN+rVV10": {"on_each_member's_sign": {"agree": 7, "disagree": 0}, "on_each_pair's_order": {"agree": 17, "disagree": 0, "too_close_to_tell": 4}, "mean_difference": -4.0, "mean_absolute_difference_as_percent_of_the_mean_size": 1.2, "mean_absolute_difference_in_changes_between_members_as_percent_of_their_mean_size": 8.5}}}]}